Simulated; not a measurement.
{"formula": "WO3", "space_group": "Pbcn", "property": "point defect", "of": {"defect": "Ta on W's site"}, "method": {"name": "r²SCAN supercell at one k-point, searched from several starting structures in PBEsol, relaxed in VASP, given its energies by single points in our DFT code, corrected for its size, and set against HSE06's band edges", "program": "VASP 6.6.1 for the supercells' structures, with our DFT code for their energies, our DFT code for the band edges and the permittivity, and pydefect 0.10.1 for the correction", "known_error": "Twenty-four acceptors' levels were 0.26 eV from measured ones on average, and mostly too deep; formation energies were 0.5 eV off for Schottky and Frenkel pairs, nearly all in halides, and a like calculation of neutral oxygen vacancies was 0.8 eV off. All those tests but the oxygen vacancies' had VASP's energies for the supercells, and not our DFT code's. The cells weren't relaxed again in our DFT code, which would usually change the energies only slightly."}, "notes": ["Charges from +3 to −1 were calculated, in a supercell of 64 atoms whose images lie 10.5 Å apart. There, at one mean-value k-point, away from Γ, VASP relaxed 16 defect structures with PBEsol, and then, with r²SCAN, the best at each charge that the defect held. A relaxation stops, often at its first step in the second functional, once it is predicted to gain under 4 meV more in the first or 8 meV in the second, and that gain is counted. One that runs out of steps may have up to 50 meV left. The size correction (after Kumagai and Oba) uses a static permittivity of 11 to over 200 by axis.", "Where Ta has a partly filled d or f shell, its levels are less sure, since r²SCAN misplaces such a shell.", "Its structure at a charge of +1 isn't described here, and may differ by bonds that are broken or made. Only the nearest neighbours are listed, so longer bonds may be left out. In such a compound of W, HSE06's gap may be too wide as well as too narrow, and the levels' depths err with it. The edges' error also passes into the formation energies of charged states, and of those with a shallow or localised carrier.", "The remaining notes are on the crystal's structure and ground state.", "A measured crystal that otherwise matches it is reported with a distortion to a lower symmetry, which the calculated one lacks.", "The gap in r²SCAN is typically 20 to 30% too narrow, by our tests."], "caution": "Some of these results are doubtful; see the notes after them.", "values": {"host_band_gap_eV": 2.88, "stable_charges": null, "transition_levels": [{"charges": "+2/+1", "above_valence_band_eV": null, "below_conduction_band_eV": null}, {"charges": "+1/-1", "above_valence_band_eV": null, "below_conduction_band_eV": null}], "formation_energy_with_fermi_level_at_valence_band_top_eV": {"+2": null, "+1": null, "-1": 2.63}, "formation_energy_with_fermi_level_in_mid_gap_eV": 1.19, "growth_for_these_energies": {"favours_the_defect": "most", "chemical_potentials_from_elements_at_0_K_eV": {"Ta": -8.1, "W": -5.95}, "in_equilibrium_with": ["O₂ gas at 1000 K and 1 bar", "solid Ta₁₂WO₃₃ (structure by analogy)"]}, "unpaired_electrons": {"+2": null, "+1": 0, "-1": 0}}, "structure": {"cell": {"a": 7.338, "b": 7.769, "c": 7.58}, "sites": [["W", "8d", 0.2482, 0.2181, 0.0279], ["O", "8d", 0.0004, 0.2206, 0.9655], ["O", "8d", 0.2144, 0.2424, 0.2594], ["O", "8d", 0.2181, 0.4948, 0.0122]], "relaxed_in": "r²SCAN", "starting_structure": "a calculated one from the Materials Project"}, "ground_state": {"method": "r²SCAN", "program": "our DFT code", "energy_above_hull_meV_per_atom": 0, "magnetic_order": "none"}, "notes_on_the_results": {"notes": ["Aligned by the mean electrostatic potential, HSE06's valence-band top lies 0.68 eV below r²SCAN's, and its conduction-band bottom 0.30 eV above r²SCAN's, whose gap is 1.90 eV with the supercell's settings. These values leave out spin–orbit coupling, which narrows the ground state's gap by 0.07 eV. Unless it is said below, a deep level stays put while those edges move, so its depth changes by that edge's shift.", "The formation energies and levels are from single points in our DFT code with r²SCAN, at the same k-point, on the structures that VASP relaxed: the perfect cell's and the defect's at charges of +3, +2, +1, 0 and −1, and also as the trapped hole distorts it. The elements' energies are our DFT code's too, as the chemical potentials are. The structures, the spins, the orbitals that decide which states count and the relaxation that follows a capture are VASP's. So are r²SCAN's own gap and band edges above.", "At a charge of −1, it has 6 O at 1.84 to 2.19 Å, where W had 6 O at 1.76 to 2.16 Å. At a charge of +2, with one unpaired electron and 90% of the atoms' spin on two O, it has 6 O at 1.84 to 2.17 Å, where W had 5 O at 1.76 to 2.08 Å, and lies 0.5 Å off the site, and one O atom has moved 1.4 Å off its site.", "The following capture's numbers are only for information, and aren't settled, since one of its two states is never stable. At a charge of 0 the defect can capture an electron from the conduction-band bottom, which frees 2.24 eV. The atoms then move, by 6.5 amu^½ Å in mass-weighted distance, and give 0.82 eV to phonons, so the emission peaks at 1.43 eV. Of that relaxation, 0.35 eV is the correction for the cell's size, mostly for the ions' polarisation beyond it. The motion and its forces are only those within the cell. By the forces that set off that motion, the phonons' mean energy is 59 meV, and so the Huang–Rhys factor is 14. That makes the band 0.52 eV wide at half its height in the cold, and 0.57 eV at 300 K. The two states' parabolas cross 0.62 eV up, which is the classical barrier to capture without light. Any error in HSE06's gap passes into these energies. This capture is at the level (0/−1), 0.63 eV above the valence-band top and 2.24 eV below the conduction-band bottom. That isn't among the levels above, since the state at a charge of 0 misses being stable by 0.44 eV where it comes nearest. In that state the hole traps itself. It is shared by two O, which close from 2.90 to 2.76 Å and hold 48% and 27% of its orbital.", "A state at a charge of +3 isn't counted, since this method can't put a further, loosely held hole on the same footing as the trapped first one.", "The closed shell at a charge of +1 came out unstable beside a stable open one, from whose structure it wasn't started. So a lower form or spin of it may have been missed, and its energy and levels aren't settled.", "These numbers aren't settled, and are only for information. With the Fermi level at the valence-band top, the formation energy came out at 1.07 eV at a charge of +1.", "With the Fermi level at the valence-band top, the formation energy is 2.00 eV at a charge of 0. By these runs that charge is never stable.", "O₂ is taken as no richer than at 1000 K and 1 bar, and all else is at 0 K. With the Fermi level near enough to the valence-band top, or less than 0.25 eV below the conduction-band bottom, its energy is below zero, so it would form until it had pushed the Fermi level back.", "With two or more holes, this defect may have a lower structure than the search found, since two O atoms can then bond, and not every pair was tried. So the values that this is likeliest to change aren't given, and the others are for the structures that were found."]}, "run_times": {"this_property": ["Our DFT code, HSE06 single point (32 atoms, 3×3×3 k-mesh): 70 s on 16 vCPUs (AMD EPYC).", "Our DFT code, r²SCAN single point with band energies (32 atoms, 54 k-points, bands at 4 k-points): 9 s on 16 vCPUs (AMD EPYC).", "Our DFT code, r²SCAN single point with band energies (32 atoms, 54 k-points, bands at 12 k-points): 1.7 min on 4 vCPUs (Intel Xeon).", "Our DFT code, r²SCAN DFPT Γ-point phonons, permittivity and Born charges with their ground state (32 atoms, 36 k-points, further k-points of its own for the field's response): 3.5 min on 16 vCPUs (AMD EPYC).", "Our DFT code, r²SCAN DFPT Γ-point phonons with their ground state (32 atoms, 128 k-points): 3.9 min on 16 vCPUs (AMD EPYC).", "pydefect, finite-size charge corrections, 27 runs: 2 to 4 s each on 4 vCPUs, summing to 84 s.", "Our DFT code, r²SCAN single point, 7 runs (64 atoms, 1 k-point): from 19 s (charged cell) to 89 s (spin-polarised) on 4 vCPUs (Intel Xeon), summing to 5.5 min.", "Its runs, timed or not, include those on the perfect crystal, and any on an element, but not those behind its hull of competing phases."]}}